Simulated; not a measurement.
{"formula": "Ba4ZrTi3O12", "space_group": "R-3m", "property": "infrared spectrum", "method": {"name": "r²SCAN, from the harmonic vibrations at Γ and the Born charges", "program": "dft", "known_error": "In our tests of r²SCAN on 200 measured infrared and Raman lines of 41 crystals, half of the frequencies were within 1.6% and nine in ten within 7%, soft ones worst, but no intensity was compared with a measurement."}, "notes": ["By symmetry, the optical modes are 7A1g + 9Eg, seen in Raman spectra alone; 8A2u + 10Eu, seen in infrared spectra alone; and 2A1u + 2A2g, seen in neither.", "The lines are at their harmonic, transverse frequencies, and a negative one is imaginary. Stability away from Γ wasn't calculated. Intensities are areas, averaged over directions and for a mole of the formula as it's written. A relative one has the largest as 100, and is null where symmetry forbids the line. Brackets give the direction of the field that is absorbed. Only the main shares of the kinetic energy are given. A line with no motion named may still stretch bonds.", "The remaining notes are on the crystal's structure and ground state.", "The gap in r²SCAN is typically 20 to 30% too narrow, by our tests."], "caution": "Some of these results are doubtful; see the notes after them.", "values": {"infrared_active_lines": 18, "strongest_line_cm-1": null, "as_calculated_for_the_unstable_structure": {"strongest_line_cm-1": 155, "its_intensity_km_per_mol": 8241, "total_intensity_km_per_mol": 28746, "highest_polar_longitudinal_frequency_cm-1": 785, "lines": [{"frequency_cm-1": -22, "symmetry": "Eu (⊥ c)", "relative_intensity": 12, "raman_active": false, "kinetic_energy": "Ti 46%, Ba 30%"}, {"frequency_cm-1": 65, "symmetry": "Eg", "relative_intensity": null, "raman_active": true, "kinetic_energy": "O 66%, Ba 27%"}, {"frequency_cm-1": 84, "symmetry": "A2u (∥ c)", "relative_intensity": 2, "raman_active": false, "kinetic_energy": "Ba 69%"}, {"frequency_cm-1": 87, "symmetry": "A1g", "relative_intensity": null, "raman_active": true, "kinetic_energy": "Ba 99%"}, {"frequency_cm-1": 87, "symmetry": "A2g", "relative_intensity": null, "raman_active": false, "kinetic_energy": "O 100%"}, {"frequency_cm-1": 90, "symmetry": "A1g", "relative_intensity": null, "raman_active": true, "kinetic_energy": "Ba 98%"}, {"frequency_cm-1": 102, "symmetry": "Eg", "relative_intensity": null, "raman_active": true, "kinetic_energy": "Ba 79%, O 21%"}, {"frequency_cm-1": 103, "symmetry": "Eu (⊥ c)", "relative_intensity": 38, "raman_active": false, "kinetic_energy": "Ba 46%, O 44%"}, {"frequency_cm-1": 105, "symmetry": "A2u (∥ c)", "relative_intensity": 7, "raman_active": false, "kinetic_energy": "Ba 71%, O 18%"}, {"frequency_cm-1": 113, "symmetry": "Eg", "relative_intensity": null, "raman_active": true, "kinetic_energy": "Ba 90%"}, {"frequency_cm-1": 132, "symmetry": "Eu (⊥ c)", "relative_intensity": 3, "raman_active": false, "kinetic_energy": "Ba 58%, O 18%"}, {"frequency_cm-1": 146, "symmetry": "A1u", "relative_intensity": null, "raman_active": false, "kinetic_energy": "O 100%"}, {"frequency_cm-1": 155, "symmetry": "A2u (∥ c)", "relative_intensity": 100, "raman_active": false, "kinetic_energy": "O 49%, Ti 27%, Zr 24%", "motion": "stretches Ti–O"}, {"frequency_cm-1": 164, "symmetry": "Eu (⊥ c)", "relative_intensity": 0, "raman_active": false, "kinetic_energy": "O 82%"}, {"frequency_cm-1": 176, "symmetry": "A2g", "relative_intensity": null, "raman_active": false, "kinetic_energy": "O 100%"}, {"frequency_cm-1": 212, "symmetry": "A1u", "relative_intensity": null, "raman_active": false, "kinetic_energy": "O 100%"}, {"frequency_cm-1": 227, "symmetry": "Eg", "relative_intensity": null, "raman_active": true, "kinetic_energy": "O 99%"}, {"frequency_cm-1": 261, "symmetry": "Eu (⊥ c)", "relative_intensity": 36, "raman_active": false, "kinetic_energy": "Zr 59%, O 22%, Ti 19%"}, {"frequency_cm-1": 263, "symmetry": "A2u (∥ c)", "relative_intensity": 1, "raman_active": false, "kinetic_energy": "Zr 42%, Ti 35%, O 22%"}, {"frequency_cm-1": 271, "symmetry": "Eg", "relative_intensity": null, "raman_active": true, "kinetic_energy": "Ti 70%, O 28%", "motion": "stretches Ti–O"}, {"frequency_cm-1": 279, "symmetry": "Eu (⊥ c)", "relative_intensity": 3, "raman_active": false, "kinetic_energy": "O 94%"}, {"frequency_cm-1": 301, "symmetry": "A1g", "relative_intensity": null, "raman_active": true, "kinetic_energy": "O 50%, Ti 49%"}, {"frequency_cm-1": 358, "symmetry": "Eg", "relative_intensity": null, "raman_active": true, "kinetic_energy": "O 98%"}, {"frequency_cm-1": 381, "symmetry": "Eu (⊥ c)", "relative_intensity": 2, "raman_active": false, "kinetic_energy": "O 86%"}, {"frequency_cm-1": 404, "symmetry": "A1g", "relative_intensity": null, "raman_active": true, "kinetic_energy": "O 72%, Ti 27%"}, {"frequency_cm-1": 416, "symmetry": "Eu (⊥ c)", "relative_intensity": 8, "raman_active": false, "kinetic_energy": "O 61%, Ti 34%"}, {"frequency_cm-1": 421, "symmetry": "A2u (∥ c)", "relative_intensity": 12, "raman_active": false, "kinetic_energy": "O 71%, Ti 15%", "motion": "stretches Ti–O"}, {"frequency_cm-1": 425, "symmetry": "Eg", "relative_intensity": null, "raman_active": true, "kinetic_energy": "O 85%, Ti 15%"}, {"frequency_cm-1": 480, "symmetry": "Eu (⊥ c)", "relative_intensity": 26, "raman_active": false, "kinetic_energy": "O 74%, Ti 25%", "motion": "stretches Ti–O"}, {"frequency_cm-1": 491, "symmetry": "Eg", "relative_intensity": null, "raman_active": true, "kinetic_energy": "O 97%", "motion": "stretches Ti–O"}, {"frequency_cm-1": 491, "symmetry": "A2u (∥ c)", "relative_intensity": 1, "raman_active": false, "kinetic_energy": "Ti 61%, O 38%"}, {"frequency_cm-1": 527, "symmetry": "Eu (⊥ c)", "relative_intensity": 85, "raman_active": false, "kinetic_energy": "O 90%", "motion": "stretches Ti–O"}, {"frequency_cm-1": 539, "symmetry": "Eg", "relative_intensity": null, "raman_active": true, "kinetic_energy": "O 96%", "motion": "stretches Ti–O"}, {"frequency_cm-1": 560, "symmetry": "A1g", "relative_intensity": null, "raman_active": true, "kinetic_energy": "O 83%, Ti 17%", "motion": "stretches Ti–O"}, {"frequency_cm-1": 603, "symmetry": "A2u (∥ c)", "relative_intensity": 7, "raman_active": false, "kinetic_energy": "O 82%, Ti 18%", "motion": "stretches Ti–O"}, {"frequency_cm-1": 676, "symmetry": "A1g", "relative_intensity": null, "raman_active": true, "kinetic_energy": "O 98%", "motion": "stretches Ti–O"}, {"frequency_cm-1": 745, "symmetry": "A2u (∥ c)", "relative_intensity": 6, "raman_active": false, "kinetic_energy": "O 86%", "motion": "stretches Ti–O"}, {"frequency_cm-1": 833, "symmetry": "A1g", "relative_intensity": null, "raman_active": true, "kinetic_energy": "O 96%", "motion": "stretches Ti–O"}]}}, "structure": {"cell": {"a": 5.836, "c": 28.728}, "sites": [["Ba", "6c", 0, 0, 0.1321], ["Ba", "6c", 0, 0, 0.28], ["Zr", "3a", 0, 0, 0], ["Ti", "3b", 0, 0, 0.5], ["Ti", "6c", 0, 0, 0.4076], ["O", "18h", 0.1496, 0.8504, 0.4568], ["O", "18h", 0.1633, 0.8367, 0.6249]], "relaxed_in": "r²SCAN", "starting_structure": "a calculated one from the Open Quantum Materials Database"}, "ground_state": {"method": "r²SCAN", "program": "dft", "energy_above_hull_meV_per_atom": 25, "magnetic_order": "none"}, "notes_on_the_results": {"notes": ["The second strongest line, at 527 cm⁻¹, is 85% as strong as the strongest, so a small error could make them change places. No line or strength counts as a value, since the structure is unstable.", "The Born charges, as means over directions and each element's atoms, are 2.84 for Ba, 6.97 for Zr, 5.19 for Ti and −2.82 for O.", "An imaginary frequency means that in r²SCAN the crystal would distort along that vibration. Moving the atoms along the vibration at 22i cm⁻¹ would lower the space group to Cm or C2, or further, depending on how its components are combined."]}, "run_times": {"this_property": ["r²SCAN DFPT Γ-point phonons, permittivity and Born charges with their ground state (20 atoms, 64 k-points, 64-point k-mesh for the density and further k-points of its own for the field's response): 61 s on 16 vCPUs (AMD EPYC)."]}}